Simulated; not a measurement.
{"formula": "Ag3Sn2Si3P6", "space_group": "I-43m", "property": "phonon spectrum", "method": {"name": "harmonic phonons by finite displacements in r²SCAN", "program": "The DFT code for the forces and phonopy 4.13 for the interpolation, with our own scripts for the force constants and sums", "known_error": "In our tests of r²SCAN on insulators without moments, the highest optical frequency at Γ, without any longitudinal shift, was typically 1.3% from the measured one (91 crystals) and the entropy at 298 K 1.2% (62), with nine in ten within about 6 and 4%, but one soft polar mode was 30% too low."}, "notes": ["The force constants are from frozen waves at 3 distinct wavevectors, on a superlattice that is at least 18 Å across.", "The LO–TO splitting is from Born charges and ε∞ found by perturbation theory with r²SCAN.", "The optical frequencies at Γ are without the shift of the longitudinal modes.", "The sums over the modes are given whether or not the crystal survives to each temperature, and leave out anharmonicity and thermal expansion.", "An instability between the calculated wavevectors could be missed, as could a weak one to a uniform strain.", "The Debye temperature is that of a Debye spectrum with the same mean frequency, and can lie far from the usual one, which rests on the sound waves.", "The dispersion's lines are in the reciprocal axes of the conventional cell, and run from Γ up to the wave that doubles the primitive cell. A point with * is interpolated, which is least sure for the lowest branches, and can make a real mode imaginary. At ζ = 0 the longitudinal modes have their shift for that direction.", "The values leave out spin–orbit coupling."], "caution": "The crystal's structure or ground state is in some doubt; see the notes after the results.", "structure": {"cell": {"a": 10.407}, "sites": [["Ag", "12e", 0.1966, 0, 0], ["Sn", "8c", 0.2053, 0.2053, 0.2053], ["Si", "12d", 0.25, 0.5, 0], ["P", "24g", 0.1257, 0.1257, 0.6266]], "relaxed_in": "r²SCAN", "starting_structure": "a measured one from the Crystallography Open Database"}, "values": {"has_imaginary_modes": false, "highest_frequency_cm-1": 482, "optical_frequencies_at_gamma_cm-1": [54, 54, 54, 58, 58, 58, 70, 70, 76, 76, 76, 94, 94, 94, 95, 95, 95, 101, 101, 104, 104, 104, 107, 118, 118, 118, 125, 139, 139, 139, 141, 162, 162, 162, 191, 191, 191, 206, 206, 223, 223, 223, 226, 226, 226, 278, 278, 278, 287, 287, 287, 295, 297, 297, 297, 329, 329, 333, 333, 333, 348, 360, 360, 446, 446, 455, 455, 455, 458, 458, 458, 461, 465, 465, 465, 471, 471, 471, 473, 473, 473], "highest_longitudinal_frequency_at_gamma_cm-1": 479, "frequencies_at_zone_boundary_cm-1": {"N": [41, 48, 49, 56, 56, 57, 62, 68, 72, 72, 73, 76, 77, 82, 85, 85, 86, 86, 93, 94, 95, 95, 102, 109, 111, 113, 120, 121, 124, 132, 132, 133, 138, 147, 155, 156, 159, 169, 182, 188, 204, 215, 216, 217, 218, 234, 237, 240, 282, 283, 283, 285, 287, 287, 289, 293, 294, 306, 320, 332, 337, 338, 338, 342, 353, 359, 445, 445, 449, 451, 454, 458, 460, 464, 465, 466, 467, 468, 468, 471, 473, 475, 475, 480], "H": [55, 55, 55, 57, 57, 57, 71, 71, 72, 72, 72, 74, 74, 74, 80, 80, 80, 88, 88, 88, 107, 107, 113, 113, 113, 116, 122, 122, 122, 132, 132, 132, 132, 153, 153, 157, 157, 157, 180, 180, 180, 210, 210, 210, 242, 242, 242, 252, 283, 283, 283, 288, 288, 288, 288, 288, 288, 302, 302, 335, 335, 344, 350, 350, 350, 359, 441, 441, 441, 453, 460, 460, 460, 464, 464, 464, 467, 467, 467, 473, 473, 482, 482, 482]}, "dispersion_cm-1": {"(ζ, 0, 0)": {"ζ = 0": [0, 0, 0, 54, 54, 54, 58, 58, 60, 70, 70, 76, 76, 76, 94, 94, 94, 95, 95, 95, 101, 101, 104, 104, 105, 107, 118, 118, 118, 125, 139, 139, 140, 141, 162, 162, 162, 191, 191, 191, 206, 206, 223, 223, 223, 226, 226, 226, 278, 278, 278, 287, 287, 287, 295, 297, 297, 300, 329, 329, 333, 333, 333, 348, 360, 360, 446, 446, 455, 455, 455, 458, 458, 458, 461, 465, 465, 467, 471, 471, 471, 473, 473, 479], "ζ = 1/2*": [42, 42, 53, 55, 55, 57, 68, 68, 70, 72, 75, 76, 76, 78, 85, 85, 86, 88, 89, 89, 94, 102, 106, 106, 110, 112, 120, 120, 120, 129, 132, 138, 138, 146, 154, 158, 158, 176, 186, 186, 193, 215, 215, 216, 226, 234, 234, 242, 282, 282, 284, 285, 286, 286, 293, 293, 293, 304, 316, 334, 336, 340, 341, 341, 354, 360, 443, 448, 448, 448, 459, 460, 460, 462, 463, 465, 465, 470, 470, 470, 472, 477, 477, 479], "ζ = 1": [55, 55, 55, 57, 57, 57, 71, 71, 72, 72, 72, 74, 74, 74, 80, 80, 80, 88, 88, 88, 107, 107, 113, 113, 113, 116, 122, 122, 122, 132, 132, 132, 132, 153, 153, 157, 157, 157, 180, 180, 180, 210, 210, 210, 242, 242, 242, 252, 283, 283, 283, 288, 288, 288, 288, 288, 288, 302, 302, 335, 335, 344, 350, 350, 350, 359, 441, 441, 441, 453, 460, 460, 460, 464, 464, 464, 467, 467, 467, 473, 473, 482, 482, 482]}, "(ζ, ζ, 0)": {"ζ = 0": [0, 0, 0, 54, 54, 54, 58, 58, 60, 70, 70, 76, 76, 76, 94, 94, 94, 95, 95, 95, 101, 101, 104, 104, 105, 107, 118, 118, 118, 125, 139, 139, 140, 141, 162, 162, 162, 191, 191, 191, 206, 206, 223, 223, 223, 226, 226, 226, 278, 278, 278, 287, 287, 287, 295, 297, 297, 300, 329, 329, 333, 333, 333, 348, 360, 360, 446, 446, 455, 455, 455, 458, 458, 458, 461, 465, 465, 467, 471, 471, 471, 473, 473, 479], "ζ = 1/4*": [25, 34, 49, 53, 55, 55, 60, 65, 68, 70, 71, 75, 76, 77, 86, 89, 90, 91, 94, 94, 95, 98, 104, 107, 108, 111, 118, 120, 120, 127, 134, 137, 138, 146, 159, 159, 161, 180, 187, 189, 204, 212, 218, 219, 220, 230, 233, 234, 280, 280, 281, 285, 286, 287, 294, 295, 295, 303, 325, 330, 335, 336, 337, 344, 357, 360, 444, 445, 452, 453, 453, 459, 461, 462, 462, 466, 466, 468, 470, 471, 473, 473, 474, 479], "ζ = 1/2": [41, 48, 49, 56, 56, 57, 62, 68, 72, 72, 73, 76, 77, 82, 85, 85, 86, 86, 93, 94, 95, 95, 102, 109, 111, 113, 120, 121, 124, 132, 132, 133, 138, 147, 155, 156, 159, 169, 182, 188, 204, 215, 216, 217, 218, 234, 237, 240, 282, 283, 283, 285, 287, 287, 289, 293, 294, 306, 320, 332, 337, 338, 338, 342, 353, 359, 445, 445, 449, 451, 454, 458, 460, 464, 465, 466, 467, 468, 468, 471, 473, 475, 475, 480]}, "(ζ, ζ, ζ)": {"ζ = 0": [0, 0, 0, 54, 54, 54, 58, 58, 60, 70, 70, 76, 76, 76, 94, 94, 94, 95, 95, 95, 101, 101, 104, 104, 105, 107, 118, 118, 118, 125, 139, 139, 140, 141, 162, 162, 162, 191, 191, 191, 206, 206, 223, 223, 223, 226, 226, 226, 278, 278, 278, 287, 287, 287, 295, 297, 297, 300, 329, 329, 333, 333, 333, 348, 360, 360, 446, 446, 455, 455, 455, 458, 458, 458, 461, 465, 465, 467, 471, 471, 471, 473, 473, 479], "ζ = 1/2*": [47, 47, 47, 52, 52, 52, 63, 63, 71, 71, 71, 74, 74, 84, 84, 84, 86, 86, 86, 98, 98, 98, 108, 112, 112, 112, 123, 123, 123, 132, 132, 132, 134, 155, 155, 161, 165, 165, 165, 201, 201, 201, 212, 220, 220, 240, 240, 240, 282, 282, 282, 287, 287, 288, 288, 288, 289, 320, 320, 320, 339, 339, 339, 352, 352, 352, 447, 447, 447, 453, 453, 460, 461, 461, 461, 467, 467, 467, 473, 473, 473, 474, 474, 477], "ζ = 1": [55, 55, 55, 57, 57, 57, 71, 71, 72, 72, 72, 74, 74, 74, 80, 80, 80, 88, 88, 88, 107, 107, 113, 113, 113, 116, 122, 122, 122, 132, 132, 132, 132, 153, 153, 157, 157, 157, 180, 180, 180, 210, 210, 210, 242, 242, 242, 252, 283, 283, 283, 288, 288, 288, 288, 288, 288, 302, 302, 335, 335, 344, 350, 350, 350, 359, 441, 441, 441, 453, 460, 460, 460, 464, 464, 464, 467, 467, 467, 473, 473, 482, 482, 482]}}, "density_of_states": {"bin_width_cm-1": 25, "percent_of_modes": [0, 2, 11, 12, 9, 6, 5, 3, 5, 4, 0, 11, 2, 6, 2, 0, 0, 4, 15, 3]}, "mean_frequency_cm-1": 236, "mean_frequency_by_element_cm-1": {"Ag": 87, "Sn": 116, "Si": 347, "P": 295}, "debye_temperature_of_the_mean_frequency_K": 453, "widest_gap_cm-1": 81, "branch_groups": [{"branches": 48, "range_cm-1": [0, 252], "kinetic_energy_percent": {"Ag": 37, "P": 25, "Sn": 23, "Si": 15}}, {"branches": 18, "range_cm-1": [278, 360], "kinetic_energy_percent": {"P": 91}}, {"branches": 18, "range_cm-1": [441, 482], "kinetic_energy_percent": {"Si": 59, "P": 41}}], "zero_point_energy_meV_per_atom": 43.9, "vibrational_free_energy_meV_per_atom": {"50 K": 43, "100 K": 40, "200 K": 23, "298 K": -3, "600 K": -122, "1000 K": -339}, "vibrational_entropy_J_per_K_mol_atoms": {"50 K": 3.6, "100 K": 10.1, "200 K": 21.1, "298 K": 29.3, "600 K": 45.5, "1000 K": 58.0}, "isochoric_heat_capacity_J_per_K_mol_atoms": {"50 K": 6.5, "100 K": 12.5, "200 K": 19.1, "298 K": 21.8, "600 K": 24.1, "1000 K": 24.6}, "isochoric_specific_heat_at_298_K_J_per_g_K": 0.367, "mean_on_site_force_constant_N_per_m": {"Ag": 56, "Sn": 124, "Si": 233, "P": 182}, "rms_displacement_along_one_axis_at_298_K_Å": {"Ag": 0.117, "Sn": 0.091, "Si": 0.081, "P": 0.083}, "rms_displacement_along_one_axis_at_0_K_Å": {"Ag": 0.046, "Sn": 0.039, "Si": 0.048, "P": 0.048}}, "ground_state": {"method": "r²SCAN", "program": "dft", "energy_above_hull_meV_per_atom": 0, "magnetic_order": "none"}, "notes_on_the_results": {"notes": ["The zone's boundary is listed only where a wave doubles the cell. The softest mode there has 78% of its kinetic energy on Ag and 15% on Sn, and moves the atoms mostly across the wavevector. Ag moves furthest.", "The remaining notes are on the crystal's structure and ground state.", "In r²SCAN, a gap as narrow as this crystal's is often half the real one, or less."]}, "run_times": {"this_property": ["r²SCAN single point (28 atoms, 128 k-points): 77 s on 4 vCPUs (AMD EPYC).", "r²SCAN single point, 39 runs: from 62 s (28 atoms, 128 k-points) to 4.8 min (56 atoms, 64 k-points) on 16 vCPUs (AMD EPYC), summing to 1.9 h.", "r²SCAN DFPT permittivity and Born charges with their ground state (28 atoms, 4×4×4 k-mesh, further k-points of its own for the field's response): 4.1 min on 16 vCPUs (AMD EPYC).", "phonopy, phonon spectrum and thermal properties from given force constants (28 atoms): 4 s on 4 vCPUs (AMD EPYC).", "phonopy, phonon density of states from given force constants (28 atoms): 3 s on 4 vCPUs (AMD EPYC).", "phonopy, phonon dispersion from given force constants (28 atoms): 3 s on 4 vCPUs (AMD EPYC).", "Together these used 32 vCPU-hours."]}}